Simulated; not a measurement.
{"step": "SiHF3* → SiHF2* + F*", "face": "C54-TiSi₂(131)", "about": "Part of a network of reactions for the thermal atomic layer deposition of TiSi2 on itself. The slab was cut from the crystal at rev-vdW-DF2's lattice (a = 4.805, b = 8.267, c = 8.541 Å), and is 7.5 Å thick, with its lowest 50% of atoms held and Si and Ti outermost. In rev-vdW-DF2 its surface energy is 10% above that of the lowest face that was tried, (111), at chemical potentials midway between those of the film's equilibria with its two neighbouring solids. In rev-vdW-DF2's tests of this slab with Cl, CO and an adatom, a finer k-mesh than the energies' moved an energy of adsorption by up to 0.01 eV (0.8%), a wider cell (where the site was the same) by 0.008 eV (0.5%), and more held layers by 0.01 eV (0.7%), where the percentages are of those energies' mean size. By rev-vdW-DF2's static energies this ending would take up more Si even at the film's Si-poor limit, so a lone fragment here binds to a face that would probably be partly covered. The film is taken to be this form of the crystal, though it may grow in another, or be amorphous.", "method": "Plane-wave PAW DFT in our DFT code. rev-vdW-DF2 made the structures and vibrations, from starts that learned potentials proposed, and r²SCAN+rVV10, optB88-vdW and RPBE are single points on those structures. optB88-vdW is close kin to rev-vdW-DF2, so their agreement shows little, and RPBE has no dispersion, so it binds large fragments too weakly. A star marks what is adsorbed. Each fragment is alone in its cell on a clean face, where a film that grows is crowded and rough. Energies are electronic, with no zero-point energy unless they say so. The slab is Ti24Si48, with its lowest 36 atoms held, in a cell of 1.11 nm² by 22.5 Å, with a dipole correction. Its k-mesh is 2×2 shifted for structures and 3×3 shifted for energies, which are extrapolated from a Gaussian smearing of 0.2 eV. Each energy had a search for lower electronic states. rev-vdW-DF2's also tested for a magnet, and the other methods have spin only where it found one. Wavenumbers are with the slab held still, so by the reduced mass the stretch of a bond to one of its atoms is too low, by up to about half where that atom is much the lighter. Reactants and products are each at their lowest found, and apart, from runs that aren't among those timed here. For a metal complex that any cycle doses, a whole silane, H2, O2, O3 and N2O, that is only among the forms in which it lands from the gas. Free molecules and solids were relaxed in rev-vdW-DF2 too, in cells and meshes of their own, and each method has one cutoff for them and the slab. Atoms count as bonded within 1.22 times the sum of their covalent radii plus 0.1 Å, and hollows of different stacking aren't told apart.", "search": "The learned potential PET-MAD began 18 scans and 40 guesses with the bonds half made, and refined the lowest, which it also tried at 24 other places. Another learned potential climbed from 32 copies of the lowest tops. DFT tried 4 of the lowest paths, and a lower one may exist. Moves between sites and conformers are taken to be faster than the step. One calculator jumped between all these structures, which is the likely cause of any warning on its trajectory's energy.", "known_errors": ["Against 15 barriers of small molecules on Ru, Rh, Ir and NiAl, derived from measurements (three are those of functionals that match molecular beams, one of them RPBE), the mean absolute error was 0.41 eV (46% of the mean size) in rev-vdW-DF2, 0.50 (55%) in r²SCAN+rVV10, 0.35 (39%) in optB88-vdW and 0.16 (18%) in RPBE. On average rev-vdW-DF2 put the 7 from the gas 0.56 eV (77%) too low, the 5 splittings on the surface 0.29 eV (31%) too low and the 3 recombinations 0.28 eV (22%) too high. In rev-vdW-DF2, 29 differences between them of over 0.2 eV (0.87 on average) were 58% off, and 86% had the right sign. So rev-vdW-DF2 missed our pass mark (0.2 eV and 25%, with differences under 50% off and 85% right in sign). RPBE met it. Trends between faces are barely tested. No measured case had a halogen, a precursor or a large ligand, or was on Mo or a silicide.", "A random 162 steps were searched again on PET-MAD alone, about three times as hard and from another seed. In rev-vdW-DF2 its top was over 0.1 eV lower (about 14% of a typical barrier) in 24, and that much higher in 11. Only 10 of the lower ones were converged saddles that lead to the products, and those were at most 0.5 eV lower.", "As a test of the program alone, VASP made r²SCAN+rVV10 single points on the same structures for 1099 steps of smaller fragments without spin. Its barriers differed from our DFT code's by a mean 0.004 eV (0.6% of their mean size), and by at most 0.03."], "outcome": "The top is a saddle that was converged on DFT's forces, with a negative curvature along its mode. DFT relaxations from its two sides gave the structures before and after it. Those could stop at 0.05 eV/Å, so either may be a shelf and no true minimum.", "top_above_the_reactants_eV": {"rev-vdW-DF2": 0.06, "r²SCAN+rVV10": 0.07, "optB88-vdW": 0.06, "RPBE": 0.05, "range": "0.02 eV, of values near zero (0.01 eV without RPBE)"}, "top_above_the_free_molecule_eV": {"rev-vdW-DF2": -1.21, "r²SCAN+rVV10": -1.3, "optB88-vdW": -1.26, "RPBE": -0.42, "range": "0.88 eV, 84% of their mean size (0.09 eV without RPBE)", "signs": "agree"}, "reaction_energy_eV": {"rev-vdW-DF2": -0.79, "r²SCAN+rVV10": -0.83, "optB88-vdW": -0.72, "RPBE": -0.91, "range": "0.19 eV, 23% of their mean size (0.11 eV without RPBE)", "signs": "agree"}, "rates": {"about": "By transition-state theory, at kT/h over the highest in free energy of the top and the two sides, with no tunnelling, diffusion or count of equivalent paths. Where two fragments meet, a constant is per site, and is to be multiplied by both coverages. The adsorbate's atoms vibrate harmonically on a rigid slab, with imaginary modes and those under 50 cm⁻¹ raised to that, which understates the entropy of what is loosely bound.", "°C": [200, 300, 400], "forward": {"rev-vdW-DF2_zero_point_change_to_the_top_eV": -0.01, "rev-vdW-DF2_prefactor_over_the_top_at_300_°C_per_s": "3.2e+12", "log10_rate_constant_per_s": {"rev-vdW-DF2": [12.0, 12.1, 12.1], "r²SCAN+rVV10": [11.9, 12.0, 12.1], "optB88-vdW": [12.0, 12.1, 12.1], "RPBE": [12.1, 12.1, 12.2], "range": [0.2, 0.1, 0.1], "range_without_RPBE": [0.1, 0.1, 0.0]}}, "backward": {"rev-vdW-DF2_zero_point_change_to_the_top_eV": 0.02, "rev-vdW-DF2_prefactor_over_the_top_at_300_°C_per_s": "4.3e+12", "log10_rate_constant_per_s": {"rev-vdW-DF2": [3.4, 5.0, 6.2], "r²SCAN+rVV10": [2.8, 4.5, 5.7], "optB88-vdW": [4.1, 5.6, 6.7], "RPBE": [2.2, 4.0, 5.3], "range": [1.9, 1.6, 1.4], "range_without_RPBE": [1.3, 1.1, 1.0]}}, "from_the_gas": {"about": "Of an ideal gas that is trapped at every collision, and then either leaves or takes this step, on 15 sites a nm².", "collisions_per_site_and_s_at_10_Pa": [8700.0, 7900.0, 7300.0], "log10_chance_per_collision": {"rev-vdW-DF2": [0.0, 0.0, 0.0], "r²SCAN+rVV10": [0.0, 0.0, 0.0], "optB88-vdW": [0.0, 0.0, 0.0], "RPBE": [-0.3, -0.7, -1.1], "range": [0.3, 0.7, 1.1], "range_without_RPBE": [0.0, 0.0, 0.0]}}}, "in_rev-vdW-DF2": {"apart": {"SiHF3*": "F to 1 Ti (×2); Si to 1 Si and 2 Ti", "F*": "F to 1 Ti", "SiHF2*": "Si to 3 Si and 2 Ti; H to 1 Ti; F to 1 Ti"}, "along_the_path": {"before": {"eV_against_the_top_on_the_structures_mesh": -0.01, "parting_F1–Si2_Å": 1.92, "bonded": "F to 1 Ti (×2); Si to 1 Si and 2 Ti"}, "top": {"eV_against_the_top_on_the_structures_mesh": 0.0, "parting_F1–Si2_Å": 2.18, "bonded": "F to 1 Ti (×2); Si to 1 Si and 2 Ti"}, "after": {"eV_against_the_top_on_the_structures_mesh": -0.02, "parting_F1–Si2_Å": 2.68, "bonded": "F to 1 Ti (×2); Si to 1 Si and 1 Ti"}}, "at_the_top": {"bonds_to_the_slab_Å": {"F1–Ti(s)": [1.88], "Si2–Si(s)": [2.43], "Si2–Ti(s)": [2.99, 3.06], "F5–Ti(s)": [2.02]}, "own_bonds_Å": {"F1–Si2": 2.18, "Si2–H3": 1.48, "Si2–F4": 1.6, "Si2–F5": 1.8}, "bader_charge_e": -0.9, "bader_charges_e": {"F1": -0.73, "Si2": 2.12, "H3": -0.61, "F4": -0.85, "F5": -0.83}, "work_function_eV": {"clean": 4.38, "with_it": 4.96}, "d_band_centre_of_the_bonded_atoms_when_clean_eV": 0.95, "largest_move_of_a_slab_atom_Å": 0.14, "wavenumbers_cm-1": "90i 81 88 120 138 225 247 287 365 436 492 735 844 867 2196", "structure_Å": "F1 0.00 0.00 1.92; Si2 1.64 1.42 1.83; H3 2.29 0.41 2.69; F4 0.63 2.35 2.65; F5 2.99 2.61 1.98; Ti(s) -0.24 -0.23 0.06; Si(s) 1.96 0.97 -0.54; Ti(s) 3.45 2.99 0.04"}}, "run_times": ["a search for a fragment's poses with the learned potential PET-MAD (77 atoms): 870 s on 16 vCPUs (Intel Xeon).", "a search for a step's saddles with the learned potential PET-MAD (77 atoms): 435 s on 16 vCPUs (Intel Xeon).", "rev-vdW-DF2 search for a saddle and its ends in our DFT code, with the learned potential PET-MAD choosing the steps, 2 runs (77 atoms): 485 to 549 s each on 16 vCPUs (Intel Xeon).", "rev-vdW-DF2 relaxation of a slab in our DFT code (72 atoms): 31 s on 16 vCPUs (AMD EPYC).", "rev-vdW-DF2 single point on a slab in our DFT code, with a search for lower electronic states, 3 runs (72 to 77 atoms): 17 to 397 s each on 16 vCPUs (AMD EPYC, Intel Xeon).", "r²SCAN+rVV10 single point on a slab in our DFT code, with a search for lower electronic states, 2 runs (72 to 77 atoms): 97 to 269 s each on 16 vCPUs (AMD EPYC, Intel Xeon).", "optB88-vdW single point on a slab in our DFT code, with a search for lower electronic states, 2 runs (72 to 77 atoms): 41 to 56 s each on 16 vCPUs (AMD EPYC, Intel Xeon).", "RPBE single point on a slab in our DFT code, with a search for lower electronic states, 2 runs (72 to 77 atoms): 38 to 123 s each on 16 vCPUs (Intel Xeon).", "searches for saddles and their ends with a learned potential, and not DFT (77 atoms): 14 s on one shared H100.", "rev-vdW-DF2 force constants of an adsorbate by finite differences in our DFT code (77 atoms): 532 s on 16 vCPUs (Intel Xeon)."]}